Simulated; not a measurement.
{"formula": "SiSe2", "space_group": "P2_1/c", "property": "point defect", "of": {"defect": "P on Si's site", "site": ["Si", "4e", 0.3355, 0.1507, 0.7227]}, "method": {"name": "r²SCAN+rVV10 supercell at one k-point, searched from several starting structures in PBEsol, corrected for its size, and set against HSE06's band edges", "program": "VASP 6.6.1, with our DFT code for the band edges and the permittivity, and pydefect 0.10.1 for the correction"}, "notes": ["Charges from +1 to −1 were calculated, in a supercell of 96 atoms whose images lie 13.7 Å apart. There, at one mean-value k-point, away from Γ, VASP relaxed 13 defect structures with PBEsol, and then, with r²SCAN+rVV10, the best at each charge that the defect held. A relaxation stops, often at its first step in the second functional, once it is predicted to gain under 4 meV more in the first or 8 meV in the second, and that gain is counted. One that runs out of steps may have up to 50 meV left. The size correction (after Kumagai and Oba) uses a static permittivity of 4.4 to 8.0 by axis. Of three sites it is on the one that is lowest at a charge of +1, by 0.02 and 0.16 eV in PBEsol. Its other charges were started only there, and on another site its levels may differ. Of the four sites that Si has, only three were calculated.", "The remaining notes are on the crystal's structure and ground state.", "A crystal with this formula and space group has been made, but this one began from another, predicted structure, and needn't have the same arrangement of atoms.", "The gap in r²SCAN+rVV10 is typically 20 to 30% too narrow, by our tests."], "caution": "Some of these results are doubtful; see the notes after them.", "structure": {"cell": {"a": 6.877, "b": 16.45, "c": 11.982, "beta": 90.69}, "sites": [["Si", "4e", 0.1616, 0.1543, 0.2789], ["Si", "4e", 0.1658, 0.5034, 0.2927], ["Si", "4e", 0.3355, 0.1507, 0.7227], ["Si", "4e", 0.336, 0.693, 0.2247], ["Se", "4e", 0.0888, 0.6707, 0.0996], ["Se", "4e", 0.1617, 0.0274, 0.2011], ["Se", "4e", 0.161, 0.2467, 0.1384], ["Se", "4e", 0.2236, 0.1119, 0.8938], ["Se", "4e", 0.281, 0.0347, 0.6219], ["Se", "4e", 0.3324, 0.6092, 0.3757], ["Se", "4e", 0.3379, 0.676, 0.7879], ["Se", "4e", 0.4177, 0.171, 0.3986]], "relaxed_in": "r²SCAN+rVV10", "starting_structure": "a guess, made by putting other elements into another crystal's structure, and relaxing or resizing it with learned potentials"}, "values": {"host_band_gap_eV": 3.09, "stable_charges": [1, 0, -1], "transition_levels": [{"charges": "+1/0", "above_valence_band_eV": 1.43, "below_conduction_band_eV": 1.66}, {"charges": "0/-1", "above_valence_band_eV": 1.82, "below_conduction_band_eV": 1.26}], "formation_energy_with_fermi_level_at_valence_band_top_eV": {"+1": -0.71, "0": 0.72, "-1": 2.54}, "formation_energy_with_fermi_level_in_mid_gap_eV": 0.72, "growth_for_these_energies": {"favours_the_defect": "most", "chemical_potentials_from_elements_at_0_K_eV": {"P": -0.16, "Si": -1.49}, "in_equilibrium_with": ["solid P₂Se₇ (structure by analogy)", "solid P₂Se₃ (structure by analogy)"]}, "unpaired_electrons": {"+1": 0, "0": 1, "-1": 0}, "capture_of_a_carrier": {"charge_before": 1, "captures": "electron", "zero_phonon_line_eV": 1.66, "relaxation_energy_eV": 0.68, "mean_phonon_energy_meV": 25, "huang_rhys_factor": 27.2, "classical_barrier_to_nonradiative_capture_eV": 0.35, "emission_peak_if_radiative_eV": 0.97, "emission_width_at_300_K_eV": 0.46}}, "ground_state": {"method": "r²SCAN+rVV10", "program": "our DFT code", "energy_above_hull_meV_per_atom": 0, "magnetic_order": "none"}, "notes_on_the_results": {"notes": ["Aligned by the mean electrostatic potential, HSE06's valence-band top lies 0.32 eV below r²SCAN+rVV10's, and its conduction-band bottom 0.23 eV above r²SCAN+rVV10's, whose gap is 2.54 eV with the supercell's settings. Unless it is said below, a deep level stays put while those edges move, so its depth changes by that edge's shift.", "At a charge of +1, it has 4 Se at 2.25 Å, where Si had 4 Se at 2.29 Å. At a charge of 0, with one unpaired electron and 90% of the atoms' spin on three Se and one P, it has 4 Se at 2.28 to 2.43 Å, where Si had 4 Se at 2.29 Å, and lies 0.3 Å off the site. At a charge of −1, it has 4 Se at 2.31 to 2.70 Å, where Si had 4 Se at 2.29 Å, and lies 0.4 Å off the site, and one Se atom has moved 0.7 Å away from the defect's site.", "At a charge of +1 the defect can capture an electron from the conduction-band bottom, which frees 1.66 eV. The atoms then move, by 5.4 amu^½ Å in mass-weighted distance, and give 0.68 eV to phonons, so the emission peaks at 0.97 eV. Of that relaxation, 0.06 eV is the correction for the cell's size, mostly for the ions' polarisation beyond it. The motion and its forces are only those within the cell. By the forces that set off that motion, the phonons' mean energy is 25 meV, and so the Huang–Rhys factor is 27. That makes the band 0.31 eV wide at half its height in the cold, and 0.46 eV at 300 K. The two states' parabolas cross 0.35 eV up, which is the classical barrier to capture without light. Any error in HSE06's gap passes into these energies. Stiff modes rule the phonons' mean energy, so the Huang–Rhys factor is a lower bound. In our tests in GaN, this method's emission peaks were 0.15 to 0.9 eV too low.", "With the Fermi level less than 0.71 eV above the valence-band top, or less than 0.54 eV below the conduction-band bottom, its energy is below zero, so it would form until it had pushed the Fermi level back.", "Only the nearest neighbours are listed, so longer bonds may be left out. HSE06 often makes so wide a gap too narrow, by a few tenths of an eV or, in the widest, by over 2 eV, so levels may lie further from one edge or both than is given, and one just inside the true gap may be missed. The edges' error also passes into the formation energies of charged states, and of those with a shallow or localised carrier."], "on_the_method": {"known_error": "Twenty donors' levels were 0.15 eV from measured ones on average, but the seven deeper than 0.1 eV were 0.4 off and the worst 1.4; formation energies were 0.5 eV off for Schottky and Frenkel pairs, nearly all in halides, and a like calculation of neutral oxygen vacancies was 0.8 eV off."}}, "run_times": {"this_property": ["Our DFT code, r²SCAN single point, 2 runs (48 atoms): 16 s (8 k-points) and 29 s (36 k-points) on 16 vCPUs (AMD EPYC).", "Our DFT code, r²SCAN single point with band energies, 3 runs (48 atoms): from 18 s (20 k-points, bands at 4 k-points) to 36 s (8 k-points, bands at 28 k-points) on 16 vCPUs (AMD EPYC), summing to 75 s.", "Our DFT code, HSE06 single point with band energies (48 atoms, 4 k-points, bands at 1 k-point): 6.7 min on 32 vCPUs (Intel Xeon).", "Our DFT code, r²SCAN DFPT Γ-point phonons, permittivity and Born charges with their ground state (48 atoms, 12 k-points, 24-point k-mesh for the density and further k-points of its own for the field's response): 7.5 min on 16 vCPUs (AMD EPYC).", "pydefect, finite-size charge corrections, 13 runs: 2 to 4 s each on 4 vCPUs, summing to 45 s.", "Its runs, timed or not, include those on the perfect crystal, and any on an element, but not those behind its hull of competing phases."]}}